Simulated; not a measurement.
{"formula": "Lu", "space_group": "P6_3/mmc", "property": "relaxed structure and ground state", "method": {"name": "PBEsol", "program": "dft", "in_general": "The crystal is relaxed with density functional theory in a plane-wave PAW code, using PBEsol, a GGA functional, with spin. DFT starts from a learned potential's guess (PET-MAD or PET-OMat) where that lies near the starting structure, and from the starting structure too where the guess goes far. A few collinear magnetic orders are tried wherever a moment survives, and the relaxation keeps the starting symmetry unless such an order lowers it. All this is at 0 K, for perfectly ordered crystals, without zero-point energy, spin–orbit coupling, a Hubbard U or long-range dispersion forces."}, "values": {"volume_Å3_per_atom": 27.47, "density_g_per_cm3": 10.58, "formation_energy_eV_per_atom": 0.0, "band_gap_eV": 0.0, "magnetic_order": "none"}, "structure": {"cell": {"a": 3.445, "c": 5.347}, "sites": [["Lu", "2c", "1/3", "2/3", 0.25]], "relaxed_in": "PBEsol", "starting_structure": "a measured one from the Crystallography Open Database", "before_relaxation": {"space_group": "P6_3/mmc", "cell": {"a": 3.51, "c": 5.567}, "sites": [["Lu", "2c", "1/3", "2/3", 0.25]]}}, "measured": ["Measured at an unlisted temperature: a = 3.510 Å and c = 5.567 Å (Harris and Raynor, Journal of the Less-Common Metals 17, 336, 1969; COD 1538083). The relaxed volume is 7.5% smaller."], "notes_on_the_results": {"notes": ["Relaxed Lu: space group P6_3/mmc, 2 atoms in the primitive cell, 27.47 Å³ per atom, 10.58 g/cm³", "Neighbours: Lu has 12 Lu (6 at 3.33 and 6 at 3.44 Å) [anticuboctahedron].", "Formation energy: 0.000 eV per atom, from hcp Lu (space group P6_3/mmc).", "Magnetism: no moments. No lower state came from starting with parallel or opposed spins.", "Band gap (PBEsol): none, so it is a metal. The density of states at the Fermi level, averaged over about 0.1 eV, is 1.56 per eV per atom."]}, "run_times": {"this_calculation": ["PBEsol single point, 6 runs: from 2 s (2 atoms, 196 k-points, spin-polarised) to 18 s (4 atoms, 576 k-points, spin-polarised, light settings) on 4 vCPUs (AMD EPYC), summing to 57 s.", "PBEsol relaxation, 2 runs (2 atoms): 14 s (4,693 k-points, 4 steps) and 18 s (2,025 k-points, 5 steps) on 4 vCPUs.", "PBEsol single point with band energies (2 atoms, 1,152 k-points, bands at 300 k-points): 4 s on 4 vCPUs (AMD EPYC).", "Together these used 6.2 vCPU-minutes."]}}